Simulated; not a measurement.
{"formula": "AgCu3Ta4O12", "space_group": "Im-3", "property": "orbital make-up of the electronic states", "method": {"name": "r²SCAN, with Löwdin's projections of the states", "program": "our DFT code", "known_error": "In our tests on 61 crystals, our DFT code and VASP agreed within 0.05 eV on a centre and 1 point on a share nine times in ten, but another choice of orbitals often changes a share by 10 to 60% of itself, and typically moves a centre by 0.1 eV, or by 0.3 for an early metal's d and 0.7 for a metal's p."}, "notes": ["Our DFT code projects the states on free atoms' orbitals, made orthogonal by Löwdin's method, and our own script averages over energy, so counts and shares are approximate.", "A shell's centre is the mean energy of the middle 80% of its filled states, over all its element's atoms, and its marks are the means around their 10% and 90% points. Its count includes its share of the bonds, so a formally empty shell has one too.", "What a shell has below the lowest energy that is counted, as in the 2s bands of N, O and F, is left out, so its count can be short.", "Energies are from the valence-band top, and states are counted down to −12 eV. A shell may have gaps between its marks, so its centre is a mean and needn't be a level. Weight in a distant band can pull a mark far out, and the centre too.", "The shares of the highest filled and the lowest empty state are means over any states that are degenerate with them. Those within 0.3 eV can differ, since a flatter band nearby can outweigh that state.", "The rest of the states lies in shells that aren't named, such as most elements' outer s, or in no orbital, as between the atoms. Most metals' empty p shells aren't projected on, so their neighbours' counts and shares take in part of that weight.", "These states are calculated without spin–orbit coupling, which would split Ta 5d, and could mix or swap the make-up of the band edges.", "The remaining notes are on the crystal's structure and ground state.", "r²SCAN binds monovalent Cu in oxides too weakly against divalent Cu and the metal, by about 0.1 eV for each Cu atom in our test against measurement. So it makes Cu₂O unstable against CuO and Cu, though the real one is stable.", "The ground state's two gaps alone don't show whether spin–orbit coupling has inverted the bands.", "r²SCAN puts Cu's and Ag's filled d levels too high, so such a compound's gap is typically 0.8 to 1.5 eV too narrow, and can close."], "structure": {"cell": {"a": 7.625}, "sites": [["Ag", "2a", 0, 0, 0], ["Cu", "6b", 0, 0.5, 0.5], ["Ta", "8c", 0.25, 0.25, 0.25], ["O", "24g", 0, 0.1898, 0.3001]], "relaxed_in": "r²SCAN", "starting_structure": "a calculated one from the Open Quantum Materials Database"}, "values": {"filled_shells": {"Ag 4d": {"electrons_per_atom": 9.9, "centre_eV": -3.71, "lower_mark_eV": -5.6, "upper_mark_eV": -3.0}, "Cu 3d": {"electrons_per_atom": 9.7, "centre_eV": -1.3, "lower_mark_eV": -3.0, "upper_mark_eV": -0.4}, "Ta 5d": {"electrons_per_atom": 2.4, "centre_eV": -6.76, "lower_mark_eV": -8.3, "upper_mark_eV": -2.5}, "O 2p": {"electrons_per_atom": 5.0, "centre_eV": -5.71, "lower_mark_eV": -8.0, "upper_mark_eV": -3.5}}, "shares_within_0.3_eV_of_the_valence_band_top_percent": {"Cu 3d": 74, "O 2p": 14, "Ta 5d": 9, "the rest": 3}, "shares_within_0.3_eV_of_the_conduction_band_bottom_percent": {"Ta 5d": 94, "O 2p": 3, "Cu 3d": 2}, "shares_of_the_highest_filled_state_percent": {"Cu 3d": 76, "O 2p": 21, "the rest": 2}, "shares_of_the_lowest_empty_state_percent": {"Ta 5d": 100}}, "ground_state": {"method": "r²SCAN", "program": "our DFT code", "energy_above_hull_meV_per_atom": 93, "magnetic_order": "none"}, "run_times": {"this_property": ["Our DFT code, r²SCAN single point with density of states (20 atoms, 6×6×6 k-mesh, 11×11×11 k-mesh for the density of states): 15 s on 16 vCPUs (AMD EPYC)."]}}